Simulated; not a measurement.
{"formula": "Ni2PtAu", "space_group": "Pmmm", "property": "optical response and colour of a metal", "method": {"name": "r²SCAN", "program": "dft", "known_error": "In our tests on 21 metals, its reflectance near 633 nm missed the measured one by 4 percentage points in the median, but by 19 to 28 in copper, TiN and AuAl₂, and in an earlier test by 38 in VN."}, "notes": ["The spectrum is that of independent particles, without local fields or spin–orbit coupling. The free electrons' damping isn't calculated, but taken as 0.1 eV. The transitions between bands are smeared by 0.1 eV, and their lifetimes, which would smooth peaks and dips, are left out.", "A reflectance is a flat surface's at normal incidence, and the colour is that of its mirror reflection in daylight. They and ε are means over polarisations. The film is free-standing and has that mean ε, and the sunlight is AM1.5G. The sphere is far smaller than the wavelength, and a value for a range is a mean over photon energy.", "r²SCAN puts the filled d bands of Au too high, so any transitions from them begin too low, in a true metal by some tenths of an eV. These are the figures of the magnetic order that is given, and can change much with that order. The plasma energy and colour can be far off if the moments are false.", "The lowest plasmon is taken as the first energy at which ε₁ rises through zero with an ε₂ under 2, or under 5 if that zero is sharp.", "The remaining notes are on the crystal's structure and ground state.", "r²SCAN can give a metal moments that are too large, or that the real one lacks, and can choose the wrong order."], "structure": {"cell": {"a": 2.758, "b": 3.601, "c": 5.502}, "sites": [["Ni", "2q", 0, 0, 0.2324], ["Pt", "1f", 0.5, 0.5, 0], ["Au", "1h", 0.5, 0.5, 0.5]], "relaxed_in": "r²SCAN", "starting_structure": "a calculated one from the Alexandria database"}, "values": {"unscreened_plasma_energy_of_free_electrons_eV": 5.8, "least_unscreened_plasma_energy_over_polarisations_eV": 5.63, "polarisation_of_plasmon_and_onset": "none, as they are those of the mean ε", "lowest_plasmon_eV": null, "interband_onset_eV": null, "reflectance_percent": {"450 nm": 58, "550 nm": 64, "633 nm": 69, "650 nm": 69}, "permittivity_at_633_nm": {"ε1": -13, "ε2": 20}, "interband_ε2": {"0.5 eV": 92, "0.75 eV": 57, "1 eV": 45, "1.25 eV": 35, "1.5 eV": 30, "2 eV": 19, "3 eV": 12, "5 eV": 5.4}, "plasmonic_quality_−ε1/ε2_at_633_nm": 0.68, "colour_CIELAB": {"L*": 84, "a*": 2, "b*": 5, "C*": 6}, "sunlight_absorbed_by_an_opaque_piece_percent": 30, "daylight_through_a_10_nm_film_percent": 24, "width_of_hyperbolic_range_eV": 0.0, "absorption_of_a_small_sphere_in_water_um2_per_um3": {"400 to 700 nm": 17, "700 to 1350 nm": 3.5}, "mean_interband_ε2_from_800_to_2500_nm": 48}, "ground_state": {"method": "r²SCAN", "program": "dft", "energy_above_hull_meV_per_atom": 80, "magnetic_order": "ferromagnetic"}, "notes_on_the_results": {"notes": ["The free electrons' plasma energy is 5.80 eV (5.9 along a, 5.6 along b and 5.8 along c). The mean ε₁ first rises through zero at 6.71 eV, but with an ε₂ of 4.3 that is too damped to count as a plasmon. With such a loss a zero counts only if its width is under a fifth of its energy, and this one's width is more than that energy. The mean ε has no plasmon up to 24 eV.", "The mean ε₂ of the transitions between bands is already over 1 at 0.3 eV, the lowest energy that is looked at, so no onset is given.", "At 633 nm, depending on the polarisation, it reflects 67% along a, 70% along b and 70% along c, a contrast of 3 points.", "The absorption of a small sphere of it in water has no strong, clear peak between 0.5 and 5 eV, but rises to 89 μm² per μm³ by 5 eV. The sphere's plasmon needs ε₁ near −3.5 and a small ε₂.", "From 6.21 eV to 7.97 eV, ε₁ is negative for one polarisation and positive for another. But to count as hyperbolic it has to be larger in size than ε₂ in both, and no such range is 0.05 eV wide. Within that stretch it comes nearest at 6.50 eV, where ε is −0.67 + 4.2i along a, 0.63 + 4.0i along b and −0.53 + 4.5i along c."]}, "run_times": {"this_property": ["r²SCAN single point with independent-particle optics (4 atoms, 3,900 k-points, 1,950-point k-mesh for the optics, 73 bands, k·p interpolation between the k-points, spin-polarised): 89 s on 16 vCPUs (Intel Xeon)."]}}